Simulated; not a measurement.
{"formula": "Pd3Si", "space_group": "Pnma", "property": "relaxed structure and ground state", "method": {"name": "OFR2", "program": "VASP 6.6.1", "in_general": "The crystal is relaxed with density functional theory in VASP, a plane-wave PAW code, using OFR2, a meta-GGA functional that takes the density's Laplacian in place of the orbitals' kinetic energy, with spin. DFT starts from a learned potential's guess (PET-MAD or PET-OMat) where that lies near the starting structure, and from the starting structure too where the guess goes far. A few collinear magnetic orders are tried wherever a moment survives, and the relaxation keeps the starting symmetry unless such an order lowers it. All this is at 0 K, for perfectly ordered crystals, without zero-point energy, spin–orbit coupling, a Hubbard U or long-range dispersion forces. VASP gives the energies, forces and stresses, and our own optimiser moves the atoms and the cell, with the stress corrected for the finite cutoff. In our tests 14 of 17 magnets with up to four atoms gave a result, for 4 to 38 core-hours each, and most larger ones hadn't after three hours on 16 CPUs. Its stress missed its energy's slope by enough to move the volumes of elemental H, Mn and Fe by 4 to 5%, and its forces on Zr were noisy by up to 0.08 eV/Å. Two elements that it doesn't take here converged in it to energies that seem too low by over 0.1 eV per atom, and a compound could do the same.", "caveats": ["In our tests this functional took one or more elements, which it isn't run on, to energies that seem too low by over 0.1 eV per atom. A compound could do the same."]}, "values": {"volume_Å3_per_atom": 14.31, "density_g_per_cm3": 10.08, "formation_energy_eV_per_atom": -0.591, "band_gap_eV": 0.0, "magnetic_order": "none"}, "structure": {"cell": {"a": 5.78, "b": 7.52, "c": 5.265}, "sites": [["Pd", "4c", 0.0046, 0.25, 0.0942], ["Pd", "8d", 0.1798, 0.0508, 0.6774], ["Si", "4c", 0.3956, 0.25, 0.9709]], "relaxed_in": "OFR2", "starting_structure": "a calculated one from the Materials Project", "before_relaxation": {"space_group": "Pnma", "cell": {"a": 5.823, "b": 7.556, "c": 5.292}, "sites": [["Pd", "4c", 0.0054, 0.25, 0.0965], ["Pd", "8d", 0.1783, 0.0521, 0.6769], ["Si", "4c", 0.394, 0.25, 0.9701]]}}, "notes_on_the_results": {"notes": ["Relaxed Pd₃Si: space group Pnma, 16 atoms in the primitive cell, 14.31 Å³ per atom, 10.08 g/cm³", "Neighbours: Pd1 has 2 Si at 2.35 and 2.38 Å (121° apart) and 8 Pd at 2.77 to 2.94 Å. Pd2 has 3 Si (1 at 2.36, 1 at 2.49 and 1 at 2.55 Å) and 10 Pd at 2.77 to 3.00 Å. Si has 8 Pd at 2.35 to 2.55 Å. The shortest Si–Si distance is 3.71 Å.", "DFT ends in this structure both from the starting structure and from a learned potential's guess.", "Formation energy: −0.591 eV per atom, from fcc Pd (space group Fm-3m, ferromagnetic in OFR2, unlike the real metal) and Si (space group Fd-3m).", "Magnetism: no moments. No lower state came from starting with parallel spins.", "Band gap (OFR2): none, so it is a metal. Its electrons could fill whole bands, but these overlap the next by at least 0.74 eV. The density of states at the Fermi level, averaged over about 0.1 eV, is 0.20 per eV per atom."]}, "run_times": {"this_calculation": ["VASP, OFR2 single point, 3 runs (16 atoms, light settings): from 6.5 min (24 k-points, spin-polarised) to 7.1 min (96 k-points) on 4 vCPUs, summing to 20 min.", "VASP, OFR2 single point, 3 runs (16 atoms): from 4.0 min (200 k-points) to 6.1 min (96 k-points, spin-polarised, light settings) on 16 vCPUs, summing to 15 min.", "The learned potential PET-OMat, finite-difference Hessian to precondition DFT's relaxation, 3 runs (16 atoms): 13 to 14 s each on 4 vCPUs (AMD EPYC), summing to 40 s.", "VASP, OFR2 relaxation, 3 runs (16 atoms): from 7.2 min (36 k-points, 3 steps) to 22 min (80 k-points, 10 steps) on 16 vCPUs (AMD EPYC), summing to 40 min.", "VASP, OFR2 single point with band energies (16 atoms, 200 k-points, bands at 493 k-points): 52 min on 16 vCPUs (AMD EPYC).", "Together these used 30 vCPU-hours."]}}